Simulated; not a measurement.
{"formula": "AgCoRuF6", "space_group": "P-31c", "property": "magnetic ordering temperature, exchange couplings and magnons", "method": {"name": "r²SCAN+U (U = 2.3 eV on Co) fit to collinear orders' energies, with a classical Monte Carlo", "program": "The DFT code and UppASD 6.0.2", "known_error": "On oxides and fluorides with a U it was mostly too low, and came within a quarter of the measured ordering temperature for 7 of 9 in our first test but only 1 of 11 in a second, where it gave 0.1 to 2 times the measured one, and it was far too high for a ferromagnetic iodide."}, "notes": ["These values belong to the calculated collinear order, which may well not be the real one, and another order would have others.", "The couplings are from the energies of collinear orders, with the relaxed crystal held. 12 runs were made, in cells of up to 36 atoms. The k-meshes have 54 to 75 points.", "The magnons are from linear spin-wave theory without anisotropy.", "The Curie–Weiss temperature is much rougher than an ordering temperature, and can have the wrong sign where couplings compete.", "A coupling's neighbours are the number of such pairs that an atom of its first site has, on average.", "With a U the couplings and magnons may still be too strong. Classical spins order too low, which can hide that in the temperature.", "The remaining notes are on the crystal's structure and ground state.", "r²SCAN+U can choose the wrong magnetic order, or give one to a crystal that really has none."], "caution": "The crystal's structure or ground state is in some doubt; see the notes after the results.", "structure": {"cell": {"a": 5.383, "c": 10.25}, "sites": [["Ag", "2b", 0, 0, 0], ["Co", "2c", "1/3", "2/3", 0.25], ["Ru", "2d", "2/3", "1/3", 0.25], ["F", "12i", 0.0063, 0.3577, 0.6477]], "relaxed_in": "r²SCAN+U (U = 2.3 eV on Co)", "starting_structure": "a calculated one from the Alexandria database"}, "values": {"neel_temperature_K": 7.1, "mean_field_temperature_K": 17, "curie_weiss_temperature_K": 9.9, "model_keeps_the_order": true, "magnon_bandwidth_meV": 12, "fastest_magnon_speed_km_per_s": 0.14, "slowest_magnon_speed_km_per_s": 0.04, "mean_spins_with_what_they_induce_μB": {"Co": 3.0, "Ru": 1.0}, "chief_couplings": [{"pair": "Co–Ru", "distance_Å": 3.11, "neighbours": 3, "spins": "parallel", "J_meV": 1.49}, {"pair": "Ru–Ru", "distance_Å": 5.38, "neighbours": 6, "spins": "parallel", "J_meV": -0.08}, {"pair": "Co–Co", "distance_Å": 5.99, "neighbours": 6, "spins": "opposed", "J_meV": -0.01}]}, "ground_state": {"method": "r²SCAN+U", "program": "dft", "energy_above_hull_meV_per_atom": 56, "magnetic_order": "antiferromagnetic", "kind_of_order_is_decided_in_this_method": false}, "notes_on_the_results": {"notes": ["They are fitted to E = −Σ J e·e over pairs of unit vectors, so a positive J favours parallel spins. There are 7 couplings, out to 6.2 Å, which take in those of longer bonds. Of the couplings, 4 are too small to tell from none, and taken as none. The fit misses the energies by 0.01 meV per spin, where those energies span 4.5 meV per spin.", "All of one atom's couplings add up to: Co +4.57, Ru +3.98 meV. In such a sum each counts as positive where it favours this order. In the model, parallel spins lie 0.04 meV per spin above this order, with the structure held.", "In the model this order is stable against every small turn, so no spiral, canting or other order lies lower.", "With the same couplings, quantum spins that all had one S would have mean-field and Curie–Weiss temperatures (S + 1)/S times as large as these classical ones. But the model's moments differ in size, and if the real spins do too, no such factor holds.", "The remaining notes are on the crystal's structure and ground state.", "The magnetic order is undecided, since the lowest states are too close to rank with confidence.", "The gap depends on the order: in r²SCAN+U and on the same k-points, another state, with a net moment of 4.0 μB per formula unit, has a gap that is 0.06 eV narrower.", "The crystal has moments on Ru, which has no U, and in our tests on such compounds the gap in r²SCAN+U was typically a third of HSE06's.", "The ground state leaves out spin–orbit coupling, which is strong on Ru, and can change or remove the moments, and with them the order and any gap."]}, "run_times": {"this_property": ["r²SCAN+U single point, 5 runs (18 atoms, 75 k-points, spin-polarised): 18 to 27 s each on 4 vCPUs (AMD EPYC), summing to 1.9 min.", "r²SCAN+U single point, 7 runs (36 atoms, 54 k-points, spin-polarised): 33 to 65 s each on 16 vCPUs (AMD EPYC), summing to 4.9 min.", "UppASD, classical Heisenberg Monte Carlo temperature scan with the model's ground state and spin waves (4 spins and 18 couplings per cell, supercells of some thousands of spins): 34 s on 16 vCPUs (Intel Xeon).", "Together these used 95 vCPU-minutes."]}}